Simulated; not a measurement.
{"formula": "LaGe3", "space_group": "R-3m", "property": "phonon spectrum", "method": {"name": "harmonic phonons by finite displacements in r²SCAN", "program": "Our DFT code for the forces and phonopy 4.13 for the interpolation, with our own scripts for the force constants and sums", "known_error": "In our tests of r²SCAN, 11 of 136 crystals with a measured structure had an imaginary mode, and in 7 crystals whose lowest mode was at 20i to 73i cm⁻¹, VASP's lay within 9 cm⁻¹ of it."}, "notes": ["The force constants are from frozen waves at 4 distinct wavevectors, on a superlattice that is at least 12 Å across.", "The electrons are smeared by 0.15 eV, which weakens any anomaly that comes from the Fermi surface.", "The zone's boundary is listed only where a wave doubles the cell.", "In a metal an imaginary mode can depend on the functional: in our test on a compound without moments, one of about 70i cm⁻¹ in r²SCAN was a real 75 in PBEsol.", "The k-points can move a metal's low modes far: in our tests a denser mesh raised one by half in one metal, and made a large imaginary one real in another.", "The dispersion's lines are in the reciprocal axes of the conventional cell, and run from Γ up to the wave that doubles the primitive cell. A point with * is interpolated, which is least sure for the lowest branches, and can make a real mode imaginary.", "A negative frequency is an imaginary one.", "Wavevectors q are in the reciprocal axes of the conventional cell."], "caution": "Some of these results are doubtful; see the notes after them.", "structure": {"cell": {"a": 6.425, "c": 22.12}, "sites": [["La", "3a", 0, 0, 0], ["La", "6c", 0, 0, 0.2167], ["Ge", "9e", 0.5, 0, 0], ["Ge", "18h", 0.1361, 0.8639, 0.5575]], "relaxed_in": "r²SCAN", "starting_structure": "a calculated one from the Open Quantum Materials Database"}, "values": {"has_imaginary_modes": true, "most_imaginary_frequency_cm-1": -49, "most_imaginary_at": "q = (0, 0, 3/2)", "highest_frequency_cm-1": 218, "optical_frequencies_at_gamma_cm-1": [-29, 33, 33, 72, 72, 79, 87, 87, 89, 93, 93, 101, 101, 107, 112, 118, 120, 120, 120, 120, 125, 132, 139, 139, 145, 145, 149, 170, 170, 179, 179, 212, 218], "frequencies_at_zone_boundary_cm-1": {"q = (0, 0, 3/2)": [-49, 41, 41, 42, 42, 56, 59, 59, 71, 71, 73, 83, 89, 89, 103, 107, 108, 108, 110, 118, 118, 122, 122, 122, 129, 132, 132, 153, 153, 154, 172, 172, 177, 177, 207, 217], "q = (0, 1/2, 1)": [19, 51, 52, 53, 60, 62, 66, 67, 73, 85, 86, 91, 91, 95, 95, 104, 108, 112, 114, 114, 120, 120, 122, 127, 132, 135, 136, 144, 146, 147, 161, 169, 172, 172, 211, 217], "q = (1/2, 0, 1/2)": [48, 49, 49, 56, 59, 63, 65, 73, 77, 78, 84, 91, 93, 96, 97, 106, 106, 108, 116, 116, 119, 122, 125, 126, 127, 129, 144, 146, 151, 154, 162, 168, 170, 175, 211, 217]}, "dispersion_cm-1": {"(ζ, 0, 0)": {"ζ = 0": [-29, 0, 0, 0, 33, 33, 72, 72, 79, 87, 87, 89, 93, 93, 101, 101, 107, 112, 118, 120, 120, 120, 120, 125, 132, 139, 139, 145, 145, 149, 170, 170, 179, 179, 212, 218], "ζ = 3/4*": [-10, 42, 45, 51, 59, 60, 62, 65, 73, 76, 76, 79, 88, 95, 101, 103, 108, 110, 115, 119, 121, 121, 122, 126, 129, 137, 137, 141, 152, 153, 166, 170, 173, 176, 209, 217], "ζ = 1*": [-44, 29, 29, 46, 46, 55, 64, 64, 64, 76, 76, 87, 87, 87, 103, 107, 107, 110, 116, 118, 118, 121, 122, 122, 128, 134, 134, 151, 151, 153, 172, 172, 177, 177, 208, 217], "ζ = 3/2": [19, 51, 52, 53, 60, 62, 66, 67, 73, 85, 86, 91, 91, 95, 95, 104, 108, 112, 114, 114, 120, 120, 122, 127, 132, 135, 136, 144, 146, 147, 161, 169, 172, 172, 211, 217]}, "(ζ, ζ, 0)": {"ζ = 0": [-29, 0, 0, 0, 33, 33, 72, 72, 79, 87, 87, 89, 93, 93, 101, 101, 107, 112, 118, 120, 120, 120, 120, 125, 132, 139, 139, 145, 145, 149, 170, 170, 179, 179, 212, 218], "ζ = 1/3*": [48, 49, 51, 57, 61, 63, 71, 74, 76, 79, 83, 85, 93, 95, 97, 101, 107, 110, 112, 116, 123, 123, 125, 127, 132, 137, 140, 141, 148, 149, 163, 164, 170, 173, 211, 217], "ζ = 1/2": [19, 51, 52, 53, 60, 62, 66, 67, 73, 85, 86, 91, 91, 95, 95, 104, 108, 112, 114, 114, 120, 120, 122, 127, 132, 135, 136, 144, 146, 147, 161, 169, 172, 172, 211, 217]}, "(0, 0, ζ)": {"ζ = 0": [-29, 0, 0, 0, 33, 33, 72, 72, 79, 87, 87, 89, 93, 93, 101, 101, 107, 112, 118, 120, 120, 120, 120, 125, 132, 139, 139, 145, 145, 149, 170, 170, 179, 179, 212, 218], "ζ = 3/4*": [-39, 21, 21, 43, 43, 43, 68, 68, 69, 80, 80, 86, 86, 88, 105, 106, 106, 111, 118, 118, 120, 122, 122, 122, 127, 136, 136, 149, 149, 152, 171, 171, 178, 178, 209, 218], "ζ = 3/2": [-49, 41, 41, 42, 42, 56, 59, 59, 71, 71, 73, 83, 89, 89, 103, 107, 108, 108, 110, 118, 118, 122, 122, 122, 129, 132, 132, 153, 153, 154, 172, 172, 177, 177, 207, 217]}}, "density_of_states": {"bin_width_cm-1": 20, "percent_of_modes": [0, 3, 10, 14, 13, 16, 17, 9, 11, 0, 6], "percent_imaginary": 0.7}, "mean_frequency_cm-1": null, "zero_point_energy_meV_per_atom": null, "vibrational_entropy_J_per_K_mol_atoms": null, "isochoric_heat_capacity_J_per_K_mol_atoms": null}, "ground_state": {"method": "r²SCAN", "program": "our DFT code", "energy_above_hull_meV_per_atom": 101, "magnetic_order": "none"}, "notes_on_the_results": {"notes": ["The imaginary modes weren't calculated again with more k-points, although too few can make one where the bands are steep.", "There are imaginary modes at 2 of the 4 wavevectors that were calculated. The lowest calculated mode is 49i cm⁻¹ at q = (0, 0, 3/2). It has 93% of its kinetic energy on Ge, and moves the atoms mostly perpendicular to c. Ge moves furthest. So the crystal, as calculated, would distort at 0 K, unless zero-point motion prevents it. Heat can make such a structure stable, which harmonic phonons can't show.", "The sums over the modes don't count as values, since they need every mode to be real. With every imaginary mode, which is 0.7% of all, taken as a real one of the same size, the sums over the zone give a mean frequency of 112 cm⁻¹, a zero-point energy of 20.8 meV per atom, and at 298 K an entropy of 43.1 and a heat capacity of 24.3 J/(K·mol of atoms). The lowest gap in the spectrum runs from 154 to 161 cm⁻¹.", "The remaining notes are on the crystal's structure and ground state.", "Another structure of this formula, one built by analogy in space group Cmcm, lies 22 meV per atom below the crystal."]}, "run_times": {"this_property": ["Our DFT code, r²SCAN single point, 41 runs: from 18 s (12 atoms, 8×8×8 k-mesh) to 3.2 min (24 atoms, 256 k-points) on 16 vCPUs, summing to 76 min.", "phonopy, phonon spectrum and thermal properties from given force constants (12 atoms): 2 s on 4 vCPUs (AMD EPYC).", "phonopy, phonon density of states from given force constants (12 atoms): 2 s on 4 vCPUs (AMD EPYC).", "phonopy, phonon dispersion from given force constants (12 atoms): 1 s on 4 vCPUs (AMD EPYC).", "Together these used 20 vCPU-hours."]}}